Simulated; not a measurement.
{"formula": "NaZn4As3", "space_group": "P6_3/mmc", "property": "refractive index and optical absorption", "method": {"name": "r²SCAN by independent particles, moved to HSE06's gap, without excitons, local fields, phonons or spin–orbit coupling", "program": "dft"}, "notes": ["Optical spectrum by independent particles, in the DFT code with r²SCAN, without excitons, local fields, phonons or spin–orbit coupling. Every transition is moved up by 0.34 eV, which makes the least direct gap 0.40 eV, as in HSE06. That is also its band gap."], "caution": "Some of these results are doubtful; see the notes after them.", "structure": {"cell": {"a": 4.12, "c": 22.21}, "sites": [["Na", "2a", 0, 0, 0], ["Zn", "4f", "1/3", "2/3", 0.1129], ["Zn", "4f", "1/3", "2/3", 0.6956], ["As", "2c", "1/3", "2/3", 0.25], ["As", "4f", "1/3", "2/3", 0.5872]], "relaxed_in": "r²SCAN", "starting_structure": "a guess, made by putting other elements into another crystal's structure, and relaxing or resizing it with learned potentials"}, "values": {"refractive_index_at_589_nm": null, "onset_of_direct_absorption_at_1_per_μm_eV": null}, "ground_state": {"method": "r²SCAN", "program": "dft", "energy_above_hull_meV_per_atom": 6, "magnetic_order": "none"}, "notes_on_the_results": {"notes": ["The unshifted direct gap is under 0.15 eV. The dipoles grow as one over that gap, and a shift doesn't shrink them, so the absorption near the edge can be far too high. So none of the figures in these notes is given as a value.", "The transition across r²SCAN's least direct gap, at Γ, is allowed: its Kane energy 2|p|²/m is 4.36 eV, as a mean over polarisations (6.5 across c and 0.00 along c). That is summed over the 2 transitions within about 0.03 eV of the lowest.", "Averaged over polarisations, absorption reaches 1 per μm (10⁴ cm⁻¹) at 0.40 eV, which is at the band gap of 0.40 eV, and 10 per μm at 2.35 eV. At 589 nm (2.10 eV) it is 9.1 per μm.", "Some polarisation reaches 1 per μm at 0.40 eV, and at 1.94 eV all of them do, a spread of 1.53 eV. By axis, it is first reached at 0.40 eV across c and 1.94 eV along c.", "Up to 7 eV, the mean ε₂, smoothed by 0.1 eV, has peaks of 4.2 at 0.6 eV, 20 at 4.2 eV and 20 at 4.7 eV.", "With the ions held, the mean permittivity is 13.09 in the static limit, for a long-wave index of 3.62 and a birefringence of 0.613. At 589 nm the mean refractive index is 3.63 (3.61 across c and 3.68 along c), with a birefringence of 0.065. That photon's energy lies above the direct gap, so the index there is the real part of a complex one, and can change fast with the wavelength. The mean index rises by 0.3147 from 656 to 486 nm, for an Abbe number of 8.4, which doesn't count, since the crystal absorbs at or near those wavelengths.", "Sunlight (AM1.5G) offers 66.9 mA/cm² above the band gap of 0.40 eV, of which a film 500 nm thick on a mirror, with no reflection at its front, absorbs 63.2. With only the radiative loss of a perfect absorber with that gap, the film's efficiency would be 9.2%.", "The shift exceeds the gap that it corrects, so the strength of the absorption near the edge is uncertain.", "The remaining notes are on the crystal's structure and ground state.", "The crystal lies 6 meV per atom above another structure of this formula, a measured one (COD 4326072) in space group R-3m.", "In r²SCAN, a gap as narrow as this crystal's is often half the real one, or less."], "on_the_method": {"known_error": "Our tests don't cover a spectrum that fails its checks."}}, "run_times": {"this_property": ["HSE06 single point (16 atoms, 98 k-points): 21 s on 16 vCPUs (AMD EPYC).", "HSE06 single point with band energies (16 atoms, 98 k-points, bands at 3 k-points): 38 s on 16 vCPUs (AMD EPYC).", "r²SCAN single point with independent-particle optics (16 atoms, 242 k-points, 165 bands, k·p interpolation between the k-points): 3.2 min on 4 vCPUs (Intel Xeon).", "r²SCAN single point with independent-particle optics (16 atoms, 242 k-points, 1 k-point for the optics, 20 empty bands): 96 s on 4 vCPUs (Intel Xeon).", "Together these used 35 vCPU-minutes."]}}